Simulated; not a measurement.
{"formula": "InBr3", "space_group": "C2/m", "property": "relaxed structure and ground state", "method": {"name": "AM05", "program": "VASP 6.6.1", "in_general": "The crystal is relaxed with density functional theory in VASP, a plane-wave PAW code, using AM05, a GGA functional, with spin. DFT starts from a learned potential's guess (PET-MAD or PET-OMat) where that lies near the starting structure, and from the starting structure too where the guess goes far. A few collinear magnetic orders are tried wherever a moment survives, and the relaxation keeps the starting symmetry unless such an order lowers it. All this is at 0 K, for perfectly ordered crystals, without zero-point energy, spin–orbit coupling, a Hubbard U or long-range dispersion forces. VASP gives the energies, forces and stresses, and our own optimiser moves the atoms and the cell, with the stress corrected for the finite cutoff."}, "caution": "Some of these results are doubtful; see the notes after them.", "structure": {"cell": {"a": 6.854, "b": 11.871, "c": 10.478, "beta": 101.46}, "sites": [["In", "4g", 0, 0.1667, 0], ["Br", "4i", 0.1865, 0, 0.1514], ["Br", "8j", 0.2743, 0.1797, 0.8486]], "relaxed_in": "AM05", "starting_structure": "a measured one from the Crystallography Open Database", "before_relaxation": {"space_group": "C2/m", "cell": {"a": 6.646, "b": 11.641, "c": 6.633, "beta": 108.99}, "sites": [["In", "4g", 0, 0.1666, 0], ["Br", "4i", 0.2309, 0, 0.2462], ["Br", "8j", 0.2466, 0.1746, 0.7579]]}}, "values": {"volume_Å3_per_atom": 52.22, "density_g_per_cm3": 2.82, "formation_energy_eV_per_atom": -0.836, "band_gap_eV": 3.02, "least_direct_gap_eV": 3.05, "magnetic_order": "none"}, "measured": ["The calculation began from the structure of COD 1539511 (Staffel and Meyer, Zeitschrift für anorganische und allgemeine Chemie 563, 27, 1988)."], "notes_on_the_results": {"notes": ["Relaxed InBr₃: space group C2/m, 8 atoms in the primitive cell, 52.22 Å³ per atom, 2.82 g/cm³", "Neighbours: In has 6 Br at 2.69 Å [InBr₆ octahedron, angles 85 to 95°]. Br1 has 2 In at 2.69 Å (95° apart). Br2 has 2 In at 2.69 Å (95° apart). The shortest In–In distance is 3.96 Å.", "The strongest bonds, judged by their lengths, form layers, and the shortest contact between those is Br–Br at 7.44 Å.", "DFT ends in this structure from a learned potential's guess, which lay near the starting structure.", "Formation energy: −0.836 eV per atom, from tetragonal In (space group I4/mmm) and solid Br₂ (space group Cmce).", "Magnetism: no moments survive from a start with parallel spins.", "Band gap (AM05): 3.02 eV, indirect, from a point near k = (0.2, 0, 0.25) to Γ. At their nearest, the two edges' k-points lie 0.26 Å⁻¹ apart. The least direct gap is 3.05 eV, at Γ. Here k is in the reciprocal axes of the conventional cell."], "on_the_method": {"caveats": ["Its layers, chains or molecules are all but unbound in this functional, so its volume probably depends on where the relaxation stopped."]}}, "run_times": {"this_calculation": ["VASP, AM05 single point (8 atoms, 3×3×3 k-mesh, spin-polarised, light settings): 41 s on 16 vCPUs (Intel Xeon).", "The learned potential PET-OMat, finite-difference Hessian to precondition DFT's relaxation, 4 runs (8 atoms): 8 to 10 s each on 4 vCPUs (AMD EPYC), summing to 38 s.", "VASP, AM05 relaxation, 4 runs (8 atoms): from 3.3 min (12 k-points, 7 steps) to 9.3 min (60 k-points, 6 steps) on 16 vCPUs (AMD EPYC), summing to 28 min.", "VASP, AM05 single point with band energies (8 atoms, 24 k-points, bands at 147 k-points): 4.7 min on 16 vCPUs (Intel Xeon).", "Together these used 8.8 vCPU-hours."]}}